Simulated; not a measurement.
{"formula": "TiCuAuZn", "space_group": "F-43m", "property": "orbital make-up of the electronic states", "method": {"name": "r²SCAN, with Löwdin's projections of the states", "program": "our DFT code", "known_error": "In our tests on 61 crystals, our DFT code and VASP agreed within 0.05 eV on a centre and 1 point on a share nine times in ten, but another choice of orbitals often changes a share by 10 to 60% of itself, and typically moves a centre by 0.1 eV, or by 0.3 for an early metal's d and 0.7 for a metal's p."}, "notes": ["Our DFT code projects the states on free atoms' orbitals, made orthogonal by Löwdin's method, and our own script averages over energy, so counts and shares are approximate.", "A shell's centre is the mean energy of the middle 80% of its filled states, over all its element's atoms, and its marks are the means around their 10% and 90% points. Its count includes its share of the bonds, so a formally empty shell has one too.", "In our tests against measurement (in arXiv:1505.05245 and arXiv:2007.11150), r²SCAN put the d states of Zn and Cd 1.6 to 3.2 eV too high.", "Energies are from the Fermi level, and states are counted down to −12 eV, or −17 for Ti 3d and Zn 3d. A shell may have gaps between its marks, so its centre is a mean and needn't be a level. Weight in a distant band can pull a mark far out, and the centre too.", "Densities of states are of both spins, and are converged to about 5%, except beside narrow peaks and in dips. Those at the Fermi level are averaged over about 0.1 eV, so beside a steep edge they take in its tail.", "The rest of the states lies in shells that aren't named, such as most elements' outer s, or in no orbital, as between the atoms. Most metals' empty p shells aren't projected on, so their neighbours' counts and shares take in part of that weight.", "These states are calculated without spin–orbit coupling, which would split Au 5d."], "structure": {"cell": {"a": 6.175}, "sites": [["Ti", "4a", 0, 0, 0], ["Cu", "4c", 0.25, 0.25, 0.25], ["Au", "4d", 0.75, 0.75, 0.75], ["Zn", "4b", 0.5, 0.5, 0.5]], "relaxed_in": "r²SCAN", "starting_structure": "a calculated one from the Alexandria database"}, "values": {"filled_shells": {"Ti 3d": {"electrons_per_atom": 3.2, "centre_eV": -1.95, "lower_mark_eV": -5.9, "upper_mark_eV": -0.2}, "Cu 3d": {"electrons_per_atom": 9.7, "centre_eV": -3.12, "lower_mark_eV": -4.0, "upper_mark_eV": -2.4}, "Au 5d": {"electrons_per_atom": 9.6, "centre_eV": -5.58, "lower_mark_eV": -7.0, "upper_mark_eV": -4.1}, "Zn 3d": {"electrons_per_atom": 10.0, "centre_eV": -7.51, "lower_mark_eV": -7.7, "upper_mark_eV": -6.4}}, "states_at_the_fermi_level_per_eV_per_atom": 0.43, "mean_states_per_eV_per_atom_in_ranges_from_the_fermi_level": {"−1.5 to 0 eV": 0.56, "−0.3 to 0 eV": 0.64, "0 to 0.3 eV": 0.29, "0 to 1.5 eV": 0.86}, "shares_at_the_fermi_level_percent": {"Ti 3d": 67, "Cu 3d": 8, "Au 5d": 4, "the rest": 20}, "states_at_the_fermi_level_per_eV_per_atom_of_its_element": {"Ti 3d": 1.16, "Cu 3d": 0.14, "Au 5d": 0.077, "Zn 3d": 0.007}}, "ground_state": {"method": "r²SCAN", "program": "our DFT code", "energy_above_hull_meV_per_atom": 28, "magnetic_order": "none"}, "notes_on_the_results": {"notes": ["Within 1.5 eV of the Fermi level the density of states, per eV and atom and averaged over about 0.1 eV, is highest (2.21) at +1.20 eV. It stays above half of that from +0.98 to +1.43 eV. Within 1.5 eV of the Fermi level it is lowest (0.22) at +0.30 eV."]}, "run_times": {"this_property": ["Our DFT code, r²SCAN single point with density of states (4 atoms, 10×10×10 k-mesh, 18×18×18 k-mesh for the density of states): 18 s on 4 vCPUs (AMD EPYC)."]}}